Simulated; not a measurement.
{"step": "CoCp(CO)2* → Co(CO)2* + (Cp)*", "covered_by": "N(CH3)2*, 4 in the cell, or 2.6 a nm²", "abbreviations": {"Cp": "cyclopentadienyl, C5H5"}, "face": "CoSi(100)", "about": "Part of a network of reactions for the thermal atomic layer deposition of CoSi on itself. The slab was cut from the crystal at rev-vdW-DF2's lattice (a = 4.419 Å), and is 7.5 Å thick, with its lowest 50% of atoms held and Co and Si outermost. In rev-vdW-DF2 it had the lowest surface energy, by only 1 to 3%, of 29 endings of 6 low-index faces that aren't polar, each in its smallest cell, at chemical potentials midway between those of the film's equilibria with its two neighbouring solids. In rev-vdW-DF2's tests of this slab with Cl, CO and an adatom, a finer k-mesh than the energies' moved an energy of adsorption by up to 0.008 eV (0.5%), a wider cell (where the site was the same) by 0.005 eV (0.3%), and more held layers by 0.01 eV (0.7%), where the percentages are of those energies' mean size. The clean slab has no moment in rev-vdW-DF2, but r²SCAN+rVV10 has a magnetic state that is 20 meV an atom lower, which isn't used.", "method": "Plane-wave PAW DFT in our DFT code. rev-vdW-DF2 made the structures and vibrations, from starts that learned potentials proposed, and r²SCAN+rVV10, optB88-vdW and RPBE are single points on those structures. optB88-vdW is close kin to rev-vdW-DF2, so their agreement shows little. RPBE has no dispersion, so it binds large fragments too weakly, to the slab and to each other. A star marks what is adsorbed. Energies are electronic, with no zero-point energy unless they say so. PET-MAD ran with D3 dispersion. The slab is Co64Si64, with its lowest 64 atoms held, in a cell of 1.56 nm² by 25 Å, with a dipole correction. Its k-mesh is 2×2 shifted for structures and 2×2 shifted for energies, which are extrapolated from a Gaussian smearing of 0.2 eV. Each energy had a search for lower electronic states. rev-vdW-DF2's also tested for a magnet, and the other methods have spin only where it found one. In a bond or a structure the slab's atoms are marked (s) and the layer's (l), and z is from the slab's highest atom under the layer alone. Atoms count as bonded within 1.22 times the sum of their covalent radii plus 0.1 Å, and hollows of different stacking aren't told apart. Wavenumbers are with the slab held still, so by the reduced mass the stretch of a bond to one of its atoms is too low, by up to about half where that atom is much the lighter. The layer is held still too, so the stretch of a heavy atom's bond to one of its light atoms can be several times too low. The layer's copies are spectators, and whatever the equation names is added to them. Every structure has that same count, which stay whole on the slab but are arranged anew, and its energy is taken against the layer alone, as its own search arranged it, which needn't be the lowest way. What is added can squeeze the spectators into the rest of a small cell, which can cost more than on a wide face at this coverage. Only a metal atom that is added, bare or in a complex, may bond to spectators, and not if one of its ligands is their like. Any other bond to one counts as another species, and so as another step. Whether such a layer would form, or last at a process's temperature, isn't tested here. Each reactant and product is at its lowest found, in a cell of its own with the whole layer. But CoCp(CO)2* was sought by landing the free molecule, so a lower form may lie behind a barrier. A path may pass through such a form, and the values still count from the given one.", "the_layer_alone_in_rev-vdW-DF2": {"copies_by_their_bonds": {"N to 1 Co and 1 Si": 4}}, "search": "The learned potential PET-MAD began 32 scans, tried tops in 80 further arrangements of the spectators, and refined the lowest. DFT tried 3 of its lowest paths, and a lower one may exist. Moves between sites, of the spectators too, are taken to be faster than the step.", "known_errors": ["Against 15 barriers of small molecules on Ru, Rh, Ir and NiAl, derived from measurements (three are those of functionals that match molecular beams, one of them RPBE), the mean absolute error was 0.41 eV (46% of the mean size) in rev-vdW-DF2, 0.50 (55%) in r²SCAN+rVV10, 0.35 (39%) in optB88-vdW and 0.16 (18%) in RPBE. On average rev-vdW-DF2 put the 7 from the gas 0.56 eV (77%) too low, the 5 splittings on the surface 0.29 eV (31%) too low and the 3 recombinations 0.28 eV (22%) too high. In rev-vdW-DF2, 29 differences between them of over 0.2 eV (0.87 on average) were 58% off, and 86% had the right sign. So rev-vdW-DF2 missed our pass mark (0.2 eV and 25%, with differences under 50% off and 85% right in sign). RPBE met it. Trends between faces are barely tested. No measured case had a halogen, a precursor or a large ligand, or was on Mo or a silicide.", "In all 26 whole reactions that were checked against tabulated enthalpies (of metal halides, carbonyls and RuO₄), all four methods put the way from the gaseous precursor to the film too far uphill, by a mean 1.6 to 1.9 eV a molecule (47% to 57% of the mean size). Their spread doesn't show this error, and how it's shared among the steps is unknown.", "That check is of clean faces. Among spectators only two values were checked, water's binding among O on Ru and CO's barrier to burning among O on Rh (with 0.44 of a layer, against the measured 0.5), and the mean absolute error was 0.18 eV (20% of the mean size) in rev-vdW-DF2, 0.33 (37%) in r²SCAN+rVV10, 0.18 (21%) in optB88-vdW and 0.27 (30%) in RPBE. These are too few for a pass.", "A lower arrangement may exist. A fragment that is no step's reactant has seldom had such a start.", "Of 161 random states and tops on covered faces, a search twice as long from another seed found one lower by over 0.1 eV for 29 (18%), by 1.12 eV at most, and only a higher one for 25. It found one for 1 of the 2 that had none.", "In 14 random cases with no spin in the narrower cells, VASP's r²SCAN+rVV10 gave the saddles' heights over their two ends within 0.008 eV of this program's on average (1.0% of their mean size), and 0.04 eV at worst."], "outcome": "On the lowest proposed path DFT found no saddle, and its products relaxed straight back to the reactants. The path may rise further, so the barrier is a lower bound for it. The top is no stationary point: DFT relaxed it with its reacting coordinates held where PET-MAD's path was highest, and with springs on any other bond within the adsorbate that was about to part.", "top_above_the_free_molecule_eV": {"covered": {"rev-vdW-DF2": -1.78, "r²SCAN+rVV10": -1.95, "optB88-vdW": -1.9, "RPBE": 0.46, "range": "2.41 eV, 158% of their mean size (0.17 eV without RPBE)", "signs": "differ, but only by RPBE's"}}, "entrance": "PET-MAD pressed the molecule through the layer onto the slab and lifted it off in several ways, and DFT relaxed only the highest point of the lowest one or two, with the height of its centre held and springs that keep its bonds from stretching far, which can raise it. A point whose layer then moved by over 0.8 Å is passed over, so the easiest way in may be lower. It lay 5.6 Å from the slab, and at -0.15 eV against the free molecule in rev-vdW-DF2. So no clear barrier over the gas was seen, but the potential may hide one further in. The layer moved by up to 0.3 Å in that relaxation, so a point further in may lie higher.", "in_rev-vdW-DF2": {"apart": {}, "along_the_path": {"before": {"eV_against_the_top_on_the_structures_mesh": -0.37, "parting_Co1–C2_Å": 2.13, "bonded": "Co to 3 Co and 2 Si; C to 1 Co (×3)"}, "top": {"eV_against_the_top_on_the_structures_mesh": 0.0, "parting_Co1–C2_Å": 3.07, "bonded": "Co to 3 Co and 2 Si; C to 1 Co (×2)"}}, "at_the_top": {"bonds_to_the_slab_Å": {"Co1–Si(s)": [2.24, 2.3], "Co1–Co(s)": [2.54, 2.59, 2.74], "C6–Co(s)": [2.1], "C12–Co(s)": [1.83]}, "own_bonds_Å": {"C2–C4": 1.41, "C4–C6": 1.44, "C6–C8": 1.45, "C2–C10": 1.42, "C8–C10": 1.4, "Co1–C12": 2.02, "C12–O13": 1.18, "Co1–C14": 1.73, "C14–O15": 1.17}, "bader_charge_e": -0.92, "bader_charges_e": {"Co1": 0.12, "C2": -0.07, "C4": -0.1, "C6": -0.17, "C8": -0.07, "C10": -0.05, "C12": 0.7, "O13": -1.12, "C14": 0.81, "O15": -1.14}, "work_function_eV": {"the_layer_alone": 3.68, "with_it": 4.21}, "wavenumbers_cm-1": "57i 52 66 79 82 98 122 132 145 170 200 212 264 296 392 407 429 479 544 568 574 706 727 793 806 815 839 865 987 999 1037 1054 1104 1238 1306 1314 1397 1422 1779 1914 3045 3088 3105 3128 3143", "to_the_nearest_spectators_Å": ["H9–H(l) 2.02", "O13–H(l) 2.30", "H7–H(l) 2.52"], "structure_Å": "Co1 0.00 0.00 1.08; C2 0.74 -2.39 2.86; H3 0.68 -1.35 3.18; C4 1.83 -2.97 2.17; H5 2.77 -2.47 1.96; C6 1.58 -4.37 2.04; H7 2.38 -5.12 2.11; C8 0.27 -4.60 2.61; H9 -0.20 -5.59 2.66; C10 -0.22 -3.40 3.11; H11 -1.20 -3.24 3.57; C12 -1.76 -0.74 1.74; O13 -2.16 -0.96 2.84; C14 0.19 1.21 2.30; O15 0.30 2.01 3.14; Co(s) 0.37 -1.46 -1.03; Si(s) -0.71 0.82 -0.89; Si(s) 2.00 0.11 -0.05; Co(s) 0.90 2.28 -0.15; Co(s) -2.11 -0.85 -0.05; Co(s) 1.01 -4.00 0.05; H(l) -2.16 -5.82 3.07; H(l) -3.67 0.74 3.18; H(l) 4.86 -5.29 1.71"}}, "notes": ["In rev-vdW-DF2 the minimum just before the top lies 0.35 eV below the lowest state that the reactant's own search found, so no energy or rate is taken from that state.", "On the clean face's lowest proposed path DFT found no saddle, as it only rises towards the products, so there is no top to compare."], "run_times": ["a search for a fragment's layers with the learned potential PET-MAD (218 atoms): 4,322 s on 16 vCPUs (AMD EPYC).", "anneals by molecular dynamics, and relaxations with a learned potential, and not DFT (164 atoms): 59 s on one shared H100.", "relaxations with a learned potential, and not DFT (164 atoms): 1 s on one shared H100.", "rev-vdW-DF2 relaxation of a slab in our DFT code, 4 runs (164 atoms): 173 to 251 s each on 16 vCPUs (Intel Xeon).", "rev-vdW-DF2 single point on a slab in our DFT code, with a search for lower electronic states, 3 runs (164 to 179 atoms): 67 to 1,571 s each on 16 vCPUs (AMD EPYC, Intel Xeon).", "a search for a fragment's poses with the learned potential PET-MAD (143 atoms): 3,022 s on 16 vCPUs (AMD EPYC).", "a search for a step's saddles with the learned potential PET-MAD, 2 runs (143 to 179 atoms): 7,102 to 10,503 s each on 16 vCPUs (AMD EPYC, Intel Xeon).", "a search for a fragment's poses among spectators with the learned potential PET-MAD (179 atoms): 2,557 s on 16 vCPUs (AMD EPYC).", "rev-vdW-DF2 search for a saddle and its ends in our DFT code, with the learned potential PET-MAD choosing the steps (179 atoms): 4,662 s on 16 vCPUs (Intel Xeon).", "r²SCAN+rVV10 single point on a slab in our DFT code, with a search for lower electronic states, 2 runs (164 to 179 atoms): 362 to 449 s each on 16 vCPUs (Intel Xeon).", "optB88-vdW single point on a slab in our DFT code, with a search for lower electronic states, 2 runs (164 to 179 atoms): 109 to 177 s each on 16 vCPUs (Intel Xeon).", "RPBE single point on a slab in our DFT code, with a search for lower electronic states, 2 runs (164 to 179 atoms): 49 to 68 s each on 16 vCPUs (AMD EPYC, Intel Xeon).", "rev-vdW-DF2 force constants of an adsorbate by finite differences in our DFT code, 3 runs (179 atoms): 944 to 1,499 s each on 16 vCPUs (AMD EPYC, Intel Xeon)."]}